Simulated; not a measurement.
{"formula": "Sr5CaS6", "space_group": "C2/m", "property": "large polarons", "method": {"name": "r²SCAN+rVV10, by Fröhlich's model and Feynman's solution of it, from the band masses, the Born charges and the vibrations at Γ, with the response to a field in r²SCAN", "program": "dft", "known_error": "In our tests on six simple semiconductors and halides, the electrons' coupling lay within 20% of the value that follows from measurements in five (listed by Devreese, arXiv:cond-mat/0004497) and was half of it in CuCl (whose measured phonon we took from memory), and holes, edges of d or f bands and compounds of Pb, Bi or Po weren't tested."}, "notes": ["Masses are in electron masses, at the polar phonons' energy from each band edge, and α is the Fröhlich coupling. The model leaves out short-range forces, which can trap a carrier whatever its α.", "Here k is in the reciprocal vectors of the cell that is given.", "The remaining notes are on the crystal's structure and ground state.", "The gap in r²SCAN+rVV10 is typically 20 to 30% too narrow, by our tests."], "caution": "Some of these results are doubtful; see the notes after them.", "values": {"electron_frohlich_coupling": null, "electron_polaron_binding_meV": null, "electron_polaron_mass_m_e": null, "hole_frohlich_coupling": 2.31, "hole_polaron_binding_meV": 88, "hole_polaron_mass_m_e": 1.5, "mean_longitudinal_polar_phonon_meV": 37}, "structure": {"cell": {"a": 7.303, "b": 12.649, "c": 7.301, "beta": 109.48}, "sites": [["Sr", "2a", 0, 0, 0], ["Sr", "4g", 0, 0.3329, 0], ["Sr", "4h", 0, 0.1665, 0.5], ["Ca", "2d", 0, 0.5, 0.5], ["S", "4i", 0.2562, 0, 0.7451], ["S", "8j", 0.2448, 0.3371, 0.7457]], "relaxed_in": "r²SCAN+rVV10", "starting_structure": "a calculated one from the Alexandria database"}, "ground_state": {"method": "r²SCAN+rVV10", "program": "dft", "energy_above_hull_meV_per_atom": 10, "magnetic_order": "none"}, "notes_on_the_results": {"notes": ["ε∞ is 4.35 and ε₀ is 10.5, and 1/ε∞ − 1/ε₀, as a mean over directions, is 0.134. The longitudinal polar modes that screen most lie at about 38 meV.", "Electrons, at the zone-boundary point k = (0, 1, 0): the conductivity mass is 0.41, and α uses ⟨√m⟩² = 0.45. Summed over the polar modes, α is 1.74, and with a mean phonon of 37 meV the length √(ħ/2mω) is 15.0 Å. The polaron is bound by 66.0 meV, and its mass is 0.60. With the band's anisotropy, the coupling is taken to add to the polaron's mass as α = 1.94 would in a round band. By direction and band, the masses run from about 0.31 to 1.2 or more, so one mass stands for them only roughly. None of these numbers for the electrons counts as a value, since in r²SCAN+rVV10 another valley at the zone-boundary point k = (0.5, 0.5, −0.5), or a flat stretch of the band, lies within 0.05 eV of their edge, and the model leaves that out.", "Holes, at Γ: the conductivity mass is 0.93, and α uses ⟨√m⟩² = 0.80, over 3 bands. Summed over the polar modes, α is 2.31, and with a mean phonon of 37 meV the length √(ħ/2mω) is 11.3 Å. The polaron is bound by 88.5 meV, and its mass is 1.5. The bands' mixing, which is left out, would make the polaron heavier. By direction and band, the masses run from about 0.24 to 1.6 or more, so one mass stands for them only roughly."]}, "run_times": {"this_property": ["r²SCAN+rVV10 finite-difference Γ-point phonons with their ground state (12 atoms, 36 k-points): 62 s on 16 vCPUs (Intel Xeon).", "r²SCAN DFPT permittivity and Born charges with their ground state (12 atoms, 36 k-points, further k-points of its own for the field's response): 20 s on 16 vCPUs (AMD EPYC).", "r²SCAN+rVV10 single point with band energies, 2 runs (12 atoms, 36 k-points, bands at 105 k-points): 11 to 24 s each on 16 vCPUs (Intel Xeon).", "r²SCAN+rVV10 single point with band energies, 2 runs (12 atoms, 36 k-points, bands at 22 k-points): 30 to 36 s each on 4 vCPUs (Intel Xeon).", "Together these used 36 vCPU-minutes."]}}